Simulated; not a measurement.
{"formula": "MgCoSn", "space_group": "P4/nmm", "property": "magnetic ground state among collinear orders", "method": {"name": "r²SCAN", "program": "dft", "known_error": "On metals of V to Ni other than oxides and halides in our tests, it told rightly whether a magnet has a net moment or is an antiferromagnet in 82 of 96, made strong magnets' net moments 14% too large on average, and gave moments to 13 of 22 that have no magnetic order. Its competing phases and elements may have used any of our builds. Put on one zero, their energies agreed within 0.13 meV per atom in nine of ten, but about one magnetic run in fifty ended in another state."}, "notes": ["The moments are spins alone, and a site's is that within a sphere whose radius is about 0.4 of its atom's shortest bond.", "The values with spin–orbit coupling rest on a further run, with no atom moved and the spins started along c. All the others leave it out.", "r²SCAN puts the magnetic metals Cr, Fe and Co too low in energy beside many of their compounds, so one that has been made can seem unstable, most of all where that element is among its competing phases. r²SCAN puts grey tin, the reference for Sn, about 0.1 eV per atom too far below white tin, the metal (against the real difference in Mehl et al., arXiv:2010.07168). So a metal's formation energy can be about 0.1 eV too high for each Sn atom, as our fit to measured intermetallics also finds, with a wide scatter. That changes its energy above the hull only where elemental Sn is a competing phase.", "Plain r²SCAN's moments in the antiferromagnetic metals that we tested were about right where the measured ones are large, but 1 to 2 μB too high where those are about 2 μB or less. Plain r²SCAN also gives moments, small or large, to many metals that have no magnetic order."], "caution": "Some of these results are doubtful; see the notes after them.", "values": {"magnetic_order": "antiferromagnetic", "kind_of_order_is_decided_in_this_method": true, "net_moment_μB_per_formula_unit": 0.0, "site_moments_μB": {"Co": [1.15, -1.15]}, "with_spin_orbit": {"sizes_of_spin_moments_μB": {"Co": 1.2}}, "without_it_on_the_same_k_points": {"sizes_of_spin_moments_μB": {"Co": 1.2}}, "list_of_orders": [{"order": "the ground state's order (spins opposed in half of the Co–Co pairs at 3.00 Å and all at 6.15 Å)", "energy_meV_per_magnetic_atom": -37}, {"order": "spins opposed in half of the Co–Co pairs at 3.00 Å and half at 6.15 Å", "energy_meV_per_magnetic_atom": -34}, {"order": "spins opposed in half of the Co–Co pairs at 3.00 Å and none at 6.15 Å", "energy_meV_per_magnetic_atom": -31}, {"order": "parallel spins (0.8 μB on Co)", "energy_meV_per_magnetic_atom": 0}, {"order": "spins opposed in all of the Co–Co pairs at 3.00 Å and none at 6.15 Å", "energy_meV_per_magnetic_atom": 4.3}]}, "structure": {"origin_choice": 2, "cell": {"a": 4.237, "c": 6.196}, "sites": [["Mg", "2c", 0.25, 0.25, 0.2798], ["Co", "2a", 0.75, 0.25, 0], ["Sn", "2c", 0.25, 0.25, 0.7608]], "relaxed_in": "r²SCAN", "starting_structure": "a calculated one from the Alexandria database"}, "ground_state": {"method": "r²SCAN", "program": "dft", "energy_above_hull_meV_per_atom": 85}, "notes_on_the_results": {"notes": ["By their coarse meshes of k-points, the list's energies can be several meV off.", "Spins are opposed in half of the Co–Co pairs at 3.00 Å and in all at 4.24 Å. The spins form alternating (111) layers, 2.7 Å apart.", "This is the lowest state found from ten collinear starts. The list's distances and energies, per Co, are from rougher runs with fewer k-points, on the structure relaxed from parallel spins. With the two compared states relaxed and with the full k-points, this state lies 43 meV per Co below parallel spins. The list leaves out further states, from +8.4 up.", "In its magnetic order, a distortion strains the crystal by up to 1.0%, which is averaged out in the structure that is given."]}}